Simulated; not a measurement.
{"material": "AgMg(110) on TiB(101) (FeB structure)", "family": "metal films on borides", "design": {"metal": "AgMg(110)", "substrate": "TiB(101)"}, "interface": "AgMg(110) on TiB(101) (FeB structure)", "metal_structure": "caesium chloride", "model": "A clean film on a clean face, at 0 K. It is strained to a common cell with at least six of its atoms to a layer, and never to a smaller one or a multiple of that, even where the two lattices match, so it usually meets the face at many different sites. The work of adhesion is the work to part them, or twice the metal's surface energy if that is less. The contact angle follows from it by the Young–Dupré equation.", "method": "r²SCAN+rVV10 with PAW at 450 eV, in the DFT code. The learned potential PET-MAD searched for the face's reconstruction and the film's placing, and DFT relaxed the lowest that it found, with the ceramic's lower half held and the film's outer layers rigid. There is no dipole correction. Each material's crystal and surface energy, and an insulator's band edges, were calculated once beforehand, and aren't among this design's timed runs.", "check_against_measurements": {"summary": "The work of adhesion was compared with published wetting, mostly read at second hand (Samsonov 1973, Passerone 2006 and 2007, and others). Nearly all is of liquid drops, whose works were divided by 0.78, the median ratio of the liquids' measured tensions to the calculated surface energies. On 18 pairs, changes were 1.21 J/m² off, against 1.36 for predicting none. All 18 were calculated to wet fully, though 13 were measured at over 90°, perhaps on oxidised faces. Each value is then twice the metal's surface energy, whatever the substrate. With one disputed pair, Cu on TiB₂, the method is no better than predicting no change. The height is unchecked. Those pairs are all on TiB₂, ZrB₂ and HfB₂, so the other borides are unchecked, as are films of Sb, Bi and compounds.", "properties": {"work of adhesion": {"bar": "missed, with an error in a change of 1.21 J/m² where at most 0.45 was allowed, and 55% of signs right where 80% were needed", "least_change_taken_as_resolved": "1.3 J/m²"}}}, "warnings": ["The film is perfectly ordered, and none of its elements is let gather at a face. Its contact angle is only formal."], "work_of_adhesion_J_per_m2": 2.18, "work_to_part_J_per_m2": 2.79, "work_to_part_before_sides_relax_J_per_m2": 3.32, "work_to_part_by_PET_MAD_J_per_m2": 2.54, "given_back_as_sides_relax_J_per_m2": {"film": 0.31, "ceramic": 0.22}, "contact_angle_degrees": 0, "metal_surface_energy_J_per_m2": 1.09, "ceramic_surface_energy_mean_of_both_faces_J_per_m2": 3.3, "first_layer_above_highest_ceramic_atom_angstrom": 1.65, "first_layer_to_nearest_ceramic_atom": {"Ag–Ti": {"least_angstrom": 2.74, "mean_angstrom": 2.89, "film_atoms": 3, "film_atoms_near_the_least": 3, "near_means_within_angstrom": 0.35}, "Ag–B": {"least_angstrom": 2.47, "mean_angstrom": 2.51, "film_atoms": 3, "film_atoms_near_the_least": 3, "near_means_within_angstrom": 0.35}, "Mg–Ti": {"least_angstrom": 2.8, "mean_angstrom": 2.93, "film_atoms": 3, "film_atoms_near_the_least": 3, "near_means_within_angstrom": 0.35}, "Mg–B": {"least_angstrom": 2.46, "mean_angstrom": 2.53, "film_atoms": 3, "film_atoms_near_the_least": 3, "near_means_within_angstrom": 0.35}}, "in_the_top_angstrom_of_a_cell_of_the_bare_face": "1 Ti and 3 B", "area_angstrom2": 46.3, "film_principal_strains": [0.0692, -0.0559], "angle_as_laid_between_film_shortest_in_plane_bond_and_face_shortest_repeat_degrees": 0.0, "k_mesh": [4, 4, 1], "crystals": ["TiB is indexed in Pnma, with a = 6.091 Å, b = 3.044 Å, c = 4.550 Å, as DFT relaxed it. It started from the Crystallography Open Database's entry 9008946, which PET-MAD relaxed first.", "AgMg is indexed in Pm-3m, with a = 3.288 Å, as DFT relaxed it. It started from the Crystallography Open Database's entry 1509456, which PET-MAD relaxed first."], "structure_relaxed_by_PET_MAD": {"cell_angstrom": [[0.0, 6.089, 0.0], [-7.603, 0.0, 0.0], [0.0, 0.0, 29.72]], "elements": ["Ti", "Ti", "Ti", "Ti", "Ti", "Ti", "B", "B", "B", "B", "B", "B", "B", "B", "Ti", "Ti", "Ti", "Ti", "Ti", "Ti", "Ti", "Ti", "B", "B", "B", "B", "B", "B", "B", "B", "Ti", "Ti", "Ti", "Ti", "Ti", "Ti", "Ti", "Ti", "B", "B", "B", "B", "B", "B", "B", "B", "Ti", "Ti", "Mg", "Mg", "Mg", "Ag", "Ag", "Ag", "Mg", "Mg", "Mg", "Ag", "Ag", "Ag", "Mg", "Mg", "Mg", "Ag", "Ag", "Ag", "Mg", "Mg", "Mg", "Ag", "Ag", "Ag"], "positions_angstrom": [[-2.769, 2.283, 5.5], [-2.769, 5.327, 5.5], [-0.435, 0.76, 5.898], [-0.435, 3.804, 5.898], [-4.921, 0.76, 6.732], [-4.921, 3.804, 6.732], [-6.701, 2.282, 7.024], [-6.701, 5.327, 7.024], [-2.59, 0.76, 7.208], [-2.59, 3.804, 7.208], [-3.426, 2.282, 7.711], [-3.426, 5.327, 7.711], [-6.94, 0.76, 7.935], [-6.94, 3.804, 7.935], [-1.108, 2.282, 8.189], [-1.108, 5.327, 8.189], [-5.55, 2.283, 9.075], [-5.55, 5.327, 9.075], [-3.172, 0.761, 9.488], [-3.172, 3.805, 9.488], [-0.033, 0.761, 10.375], [-0.033, 3.805, 10.375], [-1.808, 2.283, 10.641], [-1.808, 5.328, 10.639], [-5.302, 0.76, 10.847], [-5.302, 3.804, 10.847], [-6.137, 2.284, 11.349], [-6.139, 5.327, 11.348], [-2.059, 0.761, 11.59], [-2.058, 3.806, 11.589], [-3.816, 2.281, 11.861], [-3.818, 5.327, 11.859], [-0.704, 2.286, 12.725], [-0.703, 5.325, 12.716], [-5.922, 0.76, 13.102], [-5.918, 3.801, 13.103], [-2.775, 0.756, 14.11], [-2.775, 3.812, 14.097], [-4.521, 2.279, 14.331], [-4.544, 5.33, 14.285], [-0.462, 0.764, 14.498], [-0.467, 3.809, 14.541], [-1.245, 2.292, 14.958], [-1.224, 5.331, 14.933], [-4.853, 0.758, 15.153], [-4.826, 3.804, 15.144], [-6.564, 2.277, 15.374], [-6.556, 5.325, 15.367], [-8.583, 3.911, 16.96], [-13.375, 6.752, 17.649], [-11.083, 2.294, 16.653], [-11.036, 5.317, 16.678], [-8.604, 6.926, 16.928], [-13.349, 3.733, 17.566], [-9.955, 6.72, 19.371], [-7.417, 2.492, 19.486], [-12.41, 4.918, 19.74], [-9.952, 3.679, 19.393], [-7.545, 5.376, 19.242], [-12.312, 8.106, 19.643], [-8.619, 4.819, 21.895], [-13.688, 6.849, 21.895], [-11.154, 2.79, 21.895], [-11.154, 5.834, 21.895], [-8.619, 7.863, 21.895], [-13.688, 3.804, 21.895], [-9.886, 6.849, 24.22], [-7.352, 2.79, 24.22], [-12.421, 4.819, 24.22], [-9.886, 3.804, 24.22], [-7.352, 5.834, 24.22], [-12.421, 7.863, 24.22]]}, "structure_relaxed_by_DFT": {"cell_angstrom": [[0.0, 6.089, 0.0], [-7.603, 0.0, 0.0], [0.0, 0.0, 29.72]], "elements": ["Ti", "Ti", "Ti", "Ti", "Ti", "Ti", "B", "B", "B", "B", "B", "B", "B", "B", "Ti", "Ti", "Ti", "Ti", "Ti", "Ti", "Ti", "Ti", "B", "B", "B", "B", "B", "B", "B", "B", "Ti", "Ti", "Ti", "Ti", "Ti", "Ti", "Ti", "Ti", "B", "B", "B", "B", "B", "B", "B", "B", "Ti", "Ti", "Mg", "Mg", "Mg", "Ag", "Ag", "Ag", "Mg", "Mg", "Mg", "Ag", "Ag", "Ag", "Mg", "Mg", "Mg", "Ag", "Ag", "Ag", "Mg", "Mg", "Mg", "Ag", "Ag", "Ag"], "positions_angstrom": [[-2.769, 2.283, 5.5], [-2.769, 5.327, 5.5], [-0.435, 0.76, 5.898], [-0.435, 3.804, 5.898], [-4.921, 0.76, 6.732], [-4.921, 3.804, 6.732], [-6.701, 2.282, 7.024], [-6.701, 5.327, 7.024], [-2.59, 0.76, 7.208], [-2.59, 3.804, 7.208], [-3.426, 2.282, 7.711], [-3.426, 5.327, 7.711], [-6.94, 0.76, 7.935], [-6.94, 3.804, 7.935], [-1.108, 2.282, 8.189], [-1.108, 5.327, 8.189], [-5.55, 2.283, 9.075], [-5.55, 5.327, 9.075], [-3.172, 0.761, 9.488], [-3.172, 3.805, 9.488], [-0.033, 0.761, 10.375], [-0.033, 3.805, 10.375], [-1.813, 2.283, 10.646], [-1.814, 5.327, 10.644], [-5.311, 0.76, 10.839], [-5.31, 3.805, 10.84], [-6.142, 2.283, 11.343], [-6.142, 5.326, 11.342], [-2.06, 0.761, 11.595], [-2.057, 3.804, 11.592], [-3.819, 2.283, 11.859], [-3.821, 5.326, 11.864], [-0.692, 2.284, 12.71], [-0.699, 5.326, 12.709], [-5.921, 0.76, 13.106], [-5.919, 3.803, 13.114], [-2.775, 0.764, 14.042], [-2.772, 3.8, 14.042], [-4.523, 2.276, 14.324], [-4.545, 5.328, 14.272], [-0.452, 0.764, 14.491], [-0.459, 3.806, 14.544], [-1.241, 2.288, 14.93], [-1.229, 5.332, 14.917], [-4.832, 0.755, 15.155], [-4.802, 3.804, 15.139], [-6.559, 2.28, 15.386], [-6.55, 5.32, 15.373], [-8.575, 3.913, 16.945], [-13.322, 6.758, 17.621], [-11.049, 2.283, 16.616], [-10.985, 5.339, 16.582], [-8.582, 6.922, 16.91], [-13.282, 3.754, 17.518], [-9.946, 6.738, 19.329], [-7.412, 2.48, 19.397], [-12.397, 4.937, 19.706], [-9.931, 3.727, 19.4], [-7.518, 5.391, 19.216], [-12.302, 8.145, 19.621], [-8.604, 4.824, 21.844], [-13.673, 6.854, 21.844], [-11.138, 2.795, 21.844], [-11.138, 5.839, 21.844], [-8.604, 7.869, 21.844], [-13.673, 3.81, 21.844], [-9.871, 6.854, 24.169], [-7.337, 2.795, 24.169], [-12.406, 4.824, 24.169], [-9.871, 3.81, 24.169], [-7.337, 5.839, 24.169], [-12.406, 7.868, 24.169]]}, "work_of_adhesion_is_capped": "The calculated work to part is larger than the metal's own work of cohesion, so the work of adhesion is the latter. The work to part is the interface's, and a margin of under about 0.1 J/m² doesn't settle which would break first.", "run_times": ["search of a film's placings with PET-MAD (72 atoms): 38 s on 16 vCPUs (AMD EPYC).", "r²SCAN+rVV10 relaxation of a slab, 5 runs (24 to 72 atoms): 48 to 275 s each on 16 vCPUs (Intel Xeon)."]}